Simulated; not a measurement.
{"what": "Modifying a surface, as before an etch: O replaced by S, on bare amorphous Al₂O₃", "coverage": "1 exchange in the cell, which is 0.9 per nm²", "series": "The coverage changes, through 1, 3, 6, 8, 11 and 16 in the cell.", "method": "Plane-wave PAW DFT in our DFT code, with a smooth cutoff centred on 570 eV, a Γ-centred 2×2 mesh, a dipole correction, and Gaussian smearing of 0.02 eV, extrapolated to zero. Slabs and gases were relaxed in r²SCAN+rVV10. RPBE, rev-vdW-DF2 and HSE06 are single points on the r²SCAN+rVV10 structures and lattice, and of those only rev-vdW-DF2 has dispersion. The cell keeps the untreated lattice, so a modified layer can be strained. Energies have no zero-point, thermal or spin–orbit terms, and none is a barrier. Each slab's energy had a search for lower electronic states, spin-polarised ones included (a lighter one in HSE06). Each gas is the lowest of a few shapes, in each functional's own lowest spin, which needn't be the measured ground state.", "starting_surface": "Al₃₆H₆O₅₇, over 110.9 Å². The slab was cut from a glass that the learned potential PET-MAD-S 1.6 quenched from the melt, and that r²SCAN+rVV10 relaxed to zero stress. Its lower part is held, and carries three split water molecules. That potential placed the water, and annealed the slab, and r²SCAN+rVV10 then chose among several forms. This is one patch of 1.1 nm² of one glass, whose sites differ from each other and from other patches'.", "search": "Basin hopping with short anneals, on the learned potentials PET-MAD-XS and PET-MAD-S (1.6), which have no spin, tried 5,686 structures, with the added atoms on the surface, in its bonds and beneath it. The lowest structures at a neighbouring coverage (after a further search) were also tried here, first on a learned potential. The surface's own atoms could move, but none was added or lost beyond the exchange, which fixes only the net composition. A structure didn't count if a molecule had come off, if two like added atoms had bonded, if one lay among the held atoms, or if it stood over 6 Å above the starting top. DFT calculated 10 of them and relaxed 4, with PET-MAD-S choosing the optimiser's steps. The lowest in this cell needn't be the real surface's form, nor one that it can reach.", "known_errors": "This surface's values haven't been checked against measurements. On elemental metals, r²SCAN+rVV10 overbound 14 measured adatoms by a mean 12% of their bonds (0.41 eV), and RPBE erred by 5%. Against nine measured enthalpies of reactions among main-group gases, the bare electronic energies were off by a mean 2% (0.16 eV) in r²SCAN+rVV10, 8% in RPBE, 5% in rev-vdW-DF2 and 2% in HSE06. Against four of tungsten's fluorides, which also lack spin–orbit coupling, r²SCAN+rVV10 overbound by a mean 7% (0.9 eV). Removal energies haven't been checked against measurements, and aren't etch rates. They can jump by several eV between coverages, with how well the hole heals. Of about 1,600 whose remaining atoms another calculation also reached, a fifth were over 10% lower with the rest in its lowest known form. RPBE's removal energies can be far below the others'. In one test each on Si, TiN and HfO₂, relaxing the slabs in RPBE at its own volume raised them by 1, 5 and 19% (up to 0.65 eV), which closed under a fifth of that difference. A second search, twice as hard and from another seed, ended over 0.05 eV a cell above or below the first in 3 of 78 plain overlayers, and in 33 of 76 rebuilt layers. Those 33 differed by a median 3% of the mean reaction energy (0.04 eV), and four by over 10%. On the same structures and one k-point, VASP differed from our DFT code by a mean 0.7% in both 173 reaction energies (0.01 eV) and 100 removal energies (0.03 eV).", "lowest_structure_in_r²SCAN+rVV10": "The added atoms lie on the surface, and break none of its back bonds.", "reaction_energies_eV (negative is downhill)": [{"reaction": "O(surface) + H₂S(g) → S(surface) + H₂O(g)", "mean_from_the_starting_surface": {"r²SCAN+rVV10": 0.18, "RPBE": 0.19, "rev-vdW-DF2": 0.21, "HSE06": 0.1}, "methods_on_its_sign": "they agree"}, {"reaction": "O(surface) + 1/2 S₂(g) → S(surface) + 1/2 O₂(g)", "mean_from_the_starting_surface": {"r²SCAN+rVV10": 1.85, "RPBE": 1.79, "rev-vdW-DF2": 1.87, "HSE06": 1.78}, "methods_on_its_sign": "they agree"}], "the_modified_layer": {"about": "All in r²SCAN+rVV10, as means over each group. For the surface's own atoms, two numbers are the values before and after the modification. Bonds are judged by distance. A back bond joins two of the starting surface's atoms, other than H and terminal groups, and counts as broken once it's 25% longer or another atom has gone into it. ICOHP (more negative for a stronger covalent bond, and not a bond energy) and the bond order ICOBI come from our DFT code's own, still provisional projection, and compare only between bonds of the same elements. Bader's charges are left out where their basins are in doubt. Löwdin's depend on the projection, and show only trends.", "added_atoms": [{"atoms": "1 S, bonded to 2 Al", "height_over_those_Å": 1.34, "Bader_charge_e": -1.54, "Löwdin_charge_e": -0.44, "S–Al": {"length_Å": 2.213, "range_Å": [2.11, 2.31], "ICOHP_eV": -6.67, "ICOBI": 0.95}}], "lowest_and_highest_added_atom_over_the_starting_top_Å": [0.71, 0.71], "mean_distance_to_the_nearest_like_added_atom_Å": {"S": 10.36}, "the_surface's_atoms": [{"atoms": "2 Al, bonded to 1 S of the added atoms", "rise_Å": 0.1, "Bader_charge_e": [2.57, 2.51], "change_of_Löwdin_charge_e": -0.22, "back_bonds_an_atom": {"before": 4.0, "kept": 3.0, "lost_in_the_exchange": 1.0}, "kept_back_bonds": {"to": "O", "length_Å": [1.822, 1.811], "ICOHP_eV": [-5.48, -5.47], "ICOBI": [0.51, 0.52]}}], "broken_back_bonds_in_the_cell": 0}, "levels_eV": {"about": "The edges are the highest filled and lowest empty levels on the mesh, from the vacuum over the top face. The whole slab's are often states of its untreated back, so the upper half's take only levels with a third or more of their weight above about the starting slab's middle, and can jump by 1 eV or more as a level crosses that share. They are a thin slab's, which may be surface states, and aren't the bulk's ionisation energy or electron affinity.", "edges": {"r²SCAN+rVV10": {"before": {"whole_slab": [-7.21, -2.87], "upper_half": [-7.21, -2.87]}, "after": {"whole_slab": [-6.43, -3.1], "upper_half": [-6.43, -3.1]}}, "HSE06": {"before": {"whole_slab": [-8.04, -2.64], "upper_half": [-8.04, -2.64]}, "after": {"whole_slab": [-6.94, -2.86], "upper_half": [-6.94, -2.86]}}}, "rise_of_the_vacuum_level_over_the_held_atoms'_potential": {"r²SCAN+rVV10": 0.22, "RPBE": 0.22, "rev-vdW-DF2": 0.19, "HSE06": 0.21}}, "other_structures": {"others_that_r²SCAN+rVV10_relaxed_to_within_0.01_to_0.2_eV_a_cell": 1, "some_with_other_sites_or_bonds (which needn't be the next lowest)": [{"r²SCAN+rVV10_energy_above_this_one_eV_a_cell": 0.2, "added_atoms": "1 S bonded to 2 Al. Broken bonds of the surface's own: 1. New ones: 1."}]}, "structure": {"about": "Relaxed in r²SCAN+rVV10, in Cartesian Å, and without its 57 deepest atoms.", "cell": [[10.363, 0.0, 0.0], [-0.074, 10.699, 0.0], [0.0, 0.0, 30.0]], "added": ["S 8.62 6.94 12.80"], "others": ["Al 0.11 6.99 11.79", "O 1.28 8.16 11.59", "O 8.70 4.22 11.37", "Al 7.65 5.66 11.14", "O 3.50 9.89 10.99", "O 8.99 0.94 10.93", "O 6.07 4.63 10.90", "O 3.54 6.68 10.89", "O 2.96 3.87 10.87", "O 0.71 5.63 10.83", "O 6.43 7.06 10.83", "Al 8.79 2.63 10.80", "Al 2.76 8.36 10.76", "O 6.35 9.90 10.60", "O 4.99 1.81 10.53", "Al 2.39 5.38 10.40", "Al 5.11 6.04 10.35", "Al 4.89 0.05 10.34", "O 0.05 2.94 10.13", "Al 7.87 10.60 10.07", "Al 9.91 4.68 9.88", "Al 3.47 2.61 9.85", "Al 5.90 3.24 9.84", "Al 6.91 8.34 9.83", "O 8.56 9.00 9.75", "Al 0.53 1.32 9.61", "O 0.78 10.26 9.55", "O 8.54 5.89 9.54", "O 7.56 2.75 9.42", "O 2.31 1.45 9.29", "O 2.59 8.51 8.94", "Al 10.11 9.00 8.91", "O 4.55 3.46 8.70", "Al 2.52 10.36 8.70", "O 5.21 5.93 8.63", "O 2.46 5.62 8.63", "O 4.41 10.55 8.56", "O 0.14 7.34 8.50", "O 7.28 0.34 8.44", "O 9.79 1.35 8.18", "O 6.28 8.39 8.15"]}, "run_times": ["r²SCAN+rVV10 relaxation of the starting surface in our DFT code, with other functionals' single points (99 atoms): 1,185 s on 16 vCPUs (Intel Xeon).", "r²SCAN+rVV10 relaxations of a gas in our DFT code, with other functionals' single points, 4 runs (2 to 3 atoms): 143 to 800 s each on 8 vCPUs (AMD EPYC).", "relaxations with the treatment undone, on the learned potential PET-MAD-S (1.6): 106 s on 16 vCPUs (Intel Xeon Platinum 8488C).", "HSE06 single points in our DFT code, from r²SCAN+rVV10's states (99 atoms): 407 s on 32 vCPUs (Intel Xeon).", "basin hopping on the learned potentials PET-MAD-XS and PET-MAD-S (1.6), 3 runs (99 atoms): 1,225 to 1,489 s each on 16 vCPUs (AMD EPYC, Intel Xeon).", "r²SCAN+rVV10 relaxations of a coverage's candidates in our DFT code, with other functionals' single points (99 atoms): 1,342 s on 16 vCPUs (Intel Xeon Platinum 8488C).", "relaxations with a learned potential, and not DFT (99 atoms): 1 s on one shared H100.", "HSE06 single points in our DFT code, from r²SCAN+rVV10's states (99 atoms): 30 s on one H100."]}